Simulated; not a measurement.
{"film": "amorphous InGaZnO₄ of low density (4.75 g/cm³)", "defect": "one F in place of an O", "series": "F atoms in place of O in amorphous InGaZnO₄ of low density (4.75 g/cm³), from site to site", "method": "Plane-wave PAW DFT in our DFT code, at the one k-point (¼, ¼, ¼) and at the film's own fixed lattice. r²SCAN found the structures, with the middle of a smooth cutoff at 330 eV in the searches and then at 540 eV. HSE06, DD-PBE0 and HISS are single points at those structures, at 510 eV. DD-PBE0 has 1/ε∞ = 0.337 of exact exchange, by the film's calculated ε∞, and HISS is a double range-separated hybrid. An even number of electrons was relaxed without spin, and then tested for a lower magnetic state in r²SCAN, but not in the hybrids. \"HSE06, relaxed\" is no single point, but has each structure converged again in HSE06. At each charge DFT relaxed starting structures about the site. Where a first round of those gave a form of the wanted sort, with an even number of electrons, a learned potential proposed more. The lowest form of that sort was taken, which needn't be the lowest in the cell. Where hops were searched, it then settled, step by step, into any lower minimum that it reaches with its charge kept, either over less than 0.2 eV or, if that minimum is no hop away, by a way no higher than its lowest hop. The film wasn't annealed about it. At +1 it's the ion F⁻ at the chosen O's site, or within 2.5 Å of it. At −1, r²SCAN searched for a form that traps two further electrons on metals, of which one lies within 4.2 Å of that site or of the ion. Where there is none, or the level (+1/−1) lies over the conduction edge, it's a shallow donor as far as this search shows, and any such trap is at most metastable. Its starts had the ion at or beside its site, so that form and level are for an ion that has had no time to diffuse away. Parting into a neutral vacancy and a distant ion is often lower, and is estimated apart, where both were calculated. That adds the vacancy's formation energy to that of the added ion that is its cell's lowest in r²SCAN, with no interaction or barrier. Charge 0 wasn't searched, since all three traps of one electron that we tested gave it to the band in a larger cell. A formation energy has the Fermi level at the same method's conduction edge, counts F from ½F₂ and O from ½O₂ at rest, and has Kumagai and Oba's correction for a charge's images. A level (q/q′) is the Fermi level at which those charges' lowest forms tie. Unless they say otherwise, levels are counted from the same method's conduction edge in the perfect cell, with its atoms at rest, so a positive one is in the band. The valence edge is that cell's highest filled level, and a level under it means that the holes would rather be in the band. Two charges' forms may lie at different places, and what is calculated from both then includes the energy of that move. The edges are from a 2×2×2 mesh through Γ. Electrons that spread over more than a quarter of the atoms are the band's, and give no value. Atoms' charges and spins, lengths and harmonic wavenumbers are r²SCAN's, the last with all but the defect's own atoms held. A free energy adds the ideal gases, those atoms' modes and an O₂'s spin states, less the chosen O's three modes for each O of the film that those atoms include or replace, and no other change in the film's vibrations or edges. To see whether the glass itself had relaxed, each of r²SCAN's forms was undone and relaxed, which can miss a gain. A form one hop away wasn't, and may include one. It's the end of a hop that was recorded, and others may end lower. In, Ga and Zn count as bonded to O, F or N within 2.65, 2.35 and 2.5 Å, and to Cl within 0.35 more. Two anions are bonded within 2.1 Å, or 2.3 with Cl. A metal's count of O leaves out an added O₂. Its bond to O is broken or made if it passes that length by 0.15 Å on both sides. Coordinates are in Å from the middle of the defect's anions, or from the O that has most of a lone hole, as are a form's distances to the chosen site and to other forms. The film's change leaves out any atom that is added or taken out, with its bonds.", "film's_making": "The film is modelled by 8 cubic, periodic and stoichiometric cells of 168 atoms, with no surface and no hydrogen of their own. A learned potential cooled each from a melt, at 10 K/ps from 1,900 to 700 K, in a swollen box that it then released, which left it less dense, with wider voids. r²SCAN relaxed the cells to zero pressure, though a cube keeps a shear stress of about 1 GPa, and aged them: it put a vacancy (neutral, and +2) or a proton at each O, or a hydride beside each metal atom, relaxed, undid that and relaxed again, and kept any form that was over 0.04 eV lower with no O–O or metal–metal bond. A wider search can still find lower ones. A sputtered or ALD film isn't made so, and its structure may differ.", "known_errors": "At 30 sites of ten such defects in three compositions, r²SCAN's search was repeated with up to twice the starts and other random shakes. Of their 55 forms, 51 kept their energy within 0.05 eV. The other four differed by 0.3 to 0.5 eV (20 to 35% of r²SCAN's mean gap), two each way, so a search can miss a lower form. The two that fell were among the five traps beside F or Cl, so the level (+1/−1) may well be too high, there by 0.15 eV. In cells four times as large, relaxed again in r²SCAN at the lower cutoff and with no new search, 55 formation energies moved by 0.13 eV, and 39 levels by 0.12 (root mean squares; both about 9% of that gap). Those of charged added O, of two holes and of two trapped electrons moved by up to 0.5. At the same structures, 16 r²SCAN levels differed in VASP by 0.04 eV, and 47 formation energies by 0.08 (root mean squares; 3 and 6% of that gap). From each method's conduction edge, 27 two-electron levels of added O, and of N, F or Cl in an O's place, lay on average 0.60 eV higher in r²SCAN than in the RPA with G₀W₀'s edge, and 0.42 higher in HSE06 (20 and 14% of G₀W₀'s gap). DD-PBE0's and HISS's differed from the RPA's by 2 and 4% of it (root mean squares).", "lab_check": "No energy or level of this defect in an amorphous film was compared with a measurement, so those and their trends with composition are unchecked. In crystals, the enthalpies of making ZnF₂ and GaF₃ from their metals' oxides and F₂, with O₂ given off, were compared with measured ones, at 298 K and with r²SCAN's harmonic modes. HSE06's were 2.5% off (0.05 eV for each F; a root mean square), within our bar of 0.2 eV, r²SCAN's and DD-PBE0's 3%, and HISS's 6%. In crystalline In₂O₃ and ZnO, r²SCAN's search found no form that traps further electrons. That agrees with measured films of In₂O₃ and (Mg,Zn)O, in which F is a shallow donor, though most of their F gives no carrier. HSE06's gap of amorphous InGaZnO₄ is 21% under measured ones, and DD-PBE0's and HISS's are 8 to 9% over.", "cell": {"atoms": "In24 Ga24 Zn24 O96", "side_Å": 13.84, "film's_density_g/cm³": 4.75}, "site": "cell 6, site 102 (In2GaZn), an O that was chosen at random, apart from its cell's others", "that_O_in_the_perfect_film": {"its_metals_(and_how_many_O_each_has)": "Ga at 1.88 Å (4 O), Zn at 2.01 Å (5 O), In at 2.26 Å (6 O), In at 2.45 Å (5 O)", "Bader_charge_e": -1.31, "electron's_potential_energy_over_the_mean_at_O_eV": -0.12, "atoms_within_3.5_Å_of_it_xyz": "O 0.00 0.00 0.00; Ga 1.53 0.79 -0.76; Zn -0.83 1.23 1.36; In -1.63 -1.22 -0.99; In 0.04 -1.60 1.85; O -1.65 2.29 -0.21; O 0.63 0.34 2.78; O -1.43 -2.51 0.65; O 2.28 -0.43 -1.93; O 2.08 -1.75 1.46; O 3.00 0.83 0.40; O -0.41 -1.73 -2.64; O 1.60 2.47 -1.52; Ga -1.76 2.00 -1.99; O -2.42 0.27 -2.30"}, "cell's_gap_eV": {"r²SCAN": 1.45, "HSE06": 2.57, "DD-PBE0": 4.1, "HISS": 3.4, "HSE06, relaxed": 2.64}, "calculated_static_permittivity_in_the_correction": 8.0, "charges": [{"charge": "+1", "starting_structures": "26", "it_is": "a fluoride ion", "its_anions": [{"atom": "F", "its_metals_(and_how_many_O_each_has)": "Ga at 1.87 Å (3 O), Zn at 2.24 Å (4 O)", "Bader_charge_e": -0.8}], "from_the_chosen_site_Å": 0.42, "film's_change": {"furthest_move": "Zn by 2.00 Å", "move_over_0.5_Å": "2 Zn and 1 O", "bonds_broken": "1 Ga–O and 2 Zn–O", "bonds_made": "1 Ga–O and 3 Zn–O"}, "atoms_within_3.5_Å_xyz": "F 0.00 0.00 0.00; Ga 1.57 0.72 -0.73; Zn -1.14 1.05 1.62; O -1.78 2.00 -0.02; O 0.23 0.08 2.78; O 2.04 -0.63 -1.85; In -0.28 -1.95 2.07; In -2.19 -1.61 -0.95; O 1.68 -1.94 1.44; O 2.96 0.63 0.49; O 1.45 2.36 -1.45; O -0.74 -1.95 -2.45; Ga -2.03 1.76 -1.79; O -1.84 -2.55 0.85; In 2.29 -0.07 2.41; O -2.67 0.04 -2.13; Zn 2.74 -2.17 -0.13", "its_own_atoms'_wavenumbers_cm⁻¹": [406, 230, 196], "formation_energy_eV": {"r²SCAN": -1.02, "HSE06": -0.93, "DD-PBE0": -0.39, "HISS": -0.67, "HSE06, relaxed": -0.9}, "of_which_the_images'_correction_in_r²SCAN_eV": 0.15, "to_add_for_a_free_energy_eV": {"against": "1 bar of F₂ and 0.2 bar of O₂", "100 °C": -0.06}}, {"charge": "−1", "starting_structures": "40, of which 27 shared their charge with a band, or had no bond to hold it", "it_is": "a fluoride ion, with two electrons trapped near it", "its_anions": [{"atom": "F", "its_metals_(and_how_many_O_each_has)": "Ga at 1.86 Å (3 O), Zn at 2.14 Å (4 O)", "Bader_charge_e": -0.79}], "trapped_electrons": {"of_the_highest_filled_level": "In with 3 O has 28% (and gains 0.86 e), Zn with 3 O has 18% (and gains 0.30 e)", "closest_of_those_metals": "In–Zn at 2.68 Å, against 5.26 in the perfect film"}, "from_the_chosen_site_Å": 0.43, "film's_change": {"furthest_move": "In by 2.26 Å", "move_over_0.5_Å": "1 In, 1 O and 1 Zn", "bonds_broken": "3 In–O", "bonds_made": "1 In–O and 1 Ga–O"}, "atoms_within_3.5_Å_xyz": "F 0.00 0.00 0.00; Ga 1.54 0.66 -0.81; Zn -1.14 0.96 1.53; O -1.89 1.92 -0.07; O 0.23 -0.04 2.71; In -0.35 -2.02 1.84; O 1.97 -0.63 -2.01; O 2.89 0.46 0.40; O 1.67 -2.05 1.38; O 1.39 2.33 -1.48; Ga -2.17 1.60 -1.82; In 2.29 -0.16 2.34; O -0.73 -2.14 -2.51; O -1.74 -2.95 0.58", "its_own_atoms'_wavenumbers_cm⁻¹": [439, 227, 212], "trapped_electrons'_Kohn–Sham_level_from_the_conduction_edge_eV": {"r²SCAN": -0.89, "HSE06": -1.51, "DD-PBE0": -2.8, "HISS": -1.99, "HSE06, relaxed": -1.52}, "formation_energy_eV": {"r²SCAN": -0.22, "HSE06": -0.56, "DD-PBE0": -1.09, "HISS": -0.7, "HSE06, relaxed": -0.6}, "of_which_the_images'_correction_in_r²SCAN_eV": 0.09, "to_add_for_a_free_energy_eV": {"against": "1 bar of F₂ and 0.2 bar of O₂", "100 °C": -0.06}}], "between_the_charges'_forms_in_r²SCAN_Å": {"+1 and −1": 0.1}, "levels_from_the_conduction_edge_eV": {"(+1/−1)": {"r²SCAN": 0.4, "HSE06": 0.19, "DD-PBE0": -0.35, "HISS": -0.01, "HSE06, relaxed": 0.15}}, "stablest_of_these_charges_at_the_conduction_edge,_before_any_hop": {"r²SCAN": "+1", "HSE06": "+1", "DD-PBE0": "−1", "HISS": "−1", "HSE06, relaxed": "+1"}, "those_methods_agree_on_it": false, "formation_energy_of_this_site's_bare_vacancy,_before_any_settling_elsewhere,_by_charge_eV": {"+2": {"r²SCAN": 3.85, "HSE06": 4.06, "DD-PBE0": 5.5, "HISS": 5.17, "HSE06, relaxed": 4.1}, "0": {"r²SCAN": 4.09, "HSE06": 3.93, "DD-PBE0": 4.1, "HISS": 4.39, "HSE06, relaxed": 3.93}}, "energy_of_filling_it_from_½F₂,_with_electrons_at_the_conduction_edge_eV": {"from charge 0 to +1": {"r²SCAN": -5.11, "HSE06": -4.87, "DD-PBE0": -4.49, "HISS": -5.06, "HSE06, relaxed": -4.83}, "from charge +2 to +1": {"r²SCAN": -4.87, "HSE06": -5.0, "DD-PBE0": -5.89, "HISS": -5.84, "HSE06, relaxed": -5.0}}, "if_it_parts_into_that_vacancy_and_a_distant_ion": {"added_ions_compared_in_this_cell": 2, "formation_energy_of_the_lowest_at_−1_eV": {"r²SCAN": -3.68, "HSE06": -3.76, "DD-PBE0": -4.45, "HISS": -4.29, "HSE06, relaxed": -3.78}, "its_sum_with_the_neutral_vacancy's_eV": {"r²SCAN": 0.41, "HSE06": 0.17, "DD-PBE0": -0.35, "HISS": 0.1, "HSE06, relaxed": 0.15}, "that_sum_over_the_searched_form_at_−1_eV": {"r²SCAN": 0.63, "HSE06": 0.73, "DD-PBE0": 0.73, "HISS": 0.81, "HSE06, relaxed": 0.75}, "level_(+1/−1)_with_that_sum,_from_the_conduction_edge_eV": {"r²SCAN": 0.71, "HSE06": 0.55, "DD-PBE0": 0.02, "HISS": 0.39, "HSE06, relaxed": 0.52}}, "notes": ["At charge +1, this is the form into which it settled while its hops were searched, 0.23 eV under the first search's lowest in r²SCAN. ", "At charge +1, the film doesn't go back once the defect is undone, but in r²SCAN stays 0.06 eV over where it began.", "In r²SCAN, HSE06 and relaxed HSE06 it's a shallow donor here, unless the ion can leave its site behind, and this form at −1 is at most metastable."], "note_on_the_runs": "A run of rough relaxations has up to four, with the time of all and the steps of the longest.", "run_times": ["rough r²SCAN relaxations of a search, in our DFT code, 29 runs (168 atoms): 156 to 2,324 s each on 4 vCPUs (AMD EPYC, Intel Xeon).", "relaxations with a learned potential, and not DFT (168 atoms): 6 s on one shared H100.", "r²SCAN relaxation and single point, in our DFT code, 5 runs (168 atoms): 206 to 393 s each on 8 vCPUs (AMD EPYC, AMD EPYC 9755, Intel Xeon).", "single points in HSE06, DD-PBE0, HISS, with the search for lower states, in our DFT code, 3 runs (168 atoms): 45 to 57 s each on one H100.", "HSE06 relaxation and single point, in our DFT code, 4 runs (168 atoms): 25 to 38 s each on one H100.", "r²SCAN force constants by finite differences, in our DFT code, 4 runs (168 atoms): 318 to 707 s each on 8 vCPUs (AMD EPYC, AMD EPYC 9755, Intel Xeon).", "the molecule F₂ in each method, with its modes, in our DFT code (2 atoms): 210 s on 8 vCPUs (Intel Xeon).", "the molecule O₂ in each method, in our DFT code (2 atoms): 75 s on one H200.", "rough r²SCAN relaxations of a search, in our DFT code (168 atoms): 63 s on 8 vCPUs (AMD EPYC).", "single points in HSE06, DD-PBE0, HISS, with the search for lower states, in our DFT code (168 atoms): 61 s on one H200.", "single points in r²SCAN, HSE06, DD-PBE0, HISS, with the search for lower states, in our DFT code (168 atoms): 139 s on one H200.", "single points in HSE06, with the search for lower states, in our DFT code (168 atoms): 41 s on one H200."]}